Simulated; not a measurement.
{"formula": "GeP", "space_group": "R3m", "property": "phonon spectrum", "method": {"name": "harmonic phonons by finite displacements in r²SCAN+rVV10", "program": "The DFT code for the forces and phonopy 4.13 for the interpolation, with our own scripts for the force constants and sums", "known_error": "In our tests on crystals that r²SCAN makes metals without moments, the entropy at 298 K was typically 2% from the measured one and at worst 13% too low (13 crystals), the highest optical frequency at Γ, without any longitudinal shift, typically 4% and at worst 14% (14), and the zone's boundary wasn't tested."}, "notes": ["The force constants are from frozen waves at 4 distinct wavevectors, on a superlattice that is at least 7 Å across. The softest waves were calculated again with more k-points.", "The electrons are smeared by 0.15 eV, which weakens any anomaly that comes from the Fermi surface.", "The sums over the modes are given whether or not the crystal survives to each temperature, and leave out anharmonicity, thermal expansion and the electrons' part.", "The k-points can move a metal's low modes far: in our tests a denser mesh raised one by half in one metal, and made a large imaginary one real in another.", "An instability that the Fermi surface causes between the calculated wavevectors could be missed, as could a weak one to a uniform strain.", "The Debye temperature is that of a Debye spectrum with the same mean frequency, and can lie far from the usual one, which rests on the sound waves.", "Wavevectors q are in the reciprocal axes of the conventional cell."], "caution": "Some of these results are doubtful; see the notes after them.", "values": {"has_imaginary_modes": false, "highest_frequency_cm-1": 397, "optical_frequencies_at_gamma_cm-1": [75, 75, 189, 357, 371, 371, 373, 373, 379], "frequencies_at_zone_boundary_cm-1": {"q = (0, 0, 3/2)": [26, 26, 39, 73, 73, 184, 361, 370, 370, 374, 374, 378], "q = (1/2, 0, 1/2)": [83, 90, 119, 128, 192, 224, 315, 321, 355, 356, 377, 397], "q = (0, 1/2, 1)": [90, 93, 119, 124, 197, 219, 316, 320, 352, 358, 381, 397]}, "dispersion_cm-1": {"(ζ, 0, 0)": {"ζ = 0": [0, 0, 0, 75, 75, 189, 357, 371, 371, 373, 373, 379], "ζ = 3/8*": [73, 83, 113, 128, 186, 209, 318, 331, 357, 360, 379, 394], "ζ = 3/4*": [45, 63, 98, 112, 156, 189, 334, 350, 363, 366, 377, 389], "ζ = 9/8*": [30, 41, 69, 79, 108, 183, 352, 368, 368, 372, 374, 381], "ζ = 3/2": [90, 93, 119, 124, 197, 219, 316, 320, 352, 358, 381, 397]}, "(ζ, ζ, 0)": {"ζ = 0": [0, 0, 0, 75, 75, 189, 357, 371, 371, 373, 373, 379], "ζ = 1/6*": [51, 86, 115, 116, 161, 191, 326, 344, 364, 368, 376, 386], "ζ = 1/4*": [69, 105, 136, 154, 180, 209, 313, 323, 362, 366, 370, 387], "ζ = 1/3*": [71, 95, 158, 171, 188, 213, 308, 315, 362, 365, 368, 384], "ζ = 1/2": [90, 93, 119, 124, 197, 219, 316, 320, 352, 358, 381, 397]}, "(0, 0, ζ)": {"ζ = 0": [0, 0, 0, 75, 75, 189, 357, 371, 371, 373, 373, 379], "ζ = 3/8*": [10, 10, 15, 75, 75, 188, 358, 371, 371, 373, 373, 379], "ζ = 3/4*": [18, 18, 27, 74, 74, 187, 359, 370, 370, 374, 374, 379], "ζ = 9/8*": [24, 24, 36, 73, 73, 185, 361, 370, 370, 374, 374, 379], "ζ = 3/2": [26, 26, 39, 73, 73, 184, 361, 370, 370, 374, 374, 378]}}, "density_of_states": {"bin_width_cm-1": 20, "percent_of_modes": [0, 2, 3, 7, 8, 6, 7, 3, 2, 8, 5, 0, 0, 0, 0, 6, 7, 8, 21, 8]}, "mean_frequency_cm-1": 242, "mean_frequency_by_element_cm-1": {"Ge": 192, "P": 292}, "debye_temperature_of_the_mean_frequency_K": 464, "widest_gap_cm-1": 84, "branch_groups": [{"branches": 6, "range_cm-1": [0, 224], "kinetic_energy_percent": {"Ge": 70, "P": 30}}, {"branches": 6, "range_cm-1": [308, 397], "kinetic_energy_percent": {"P": 70, "Ge": 30}}], "zero_point_energy_meV_per_atom": 45.0, "vibrational_free_energy_meV_per_atom": {"50 K": 44, "100 K": 41, "200 K": 27, "298 K": 3, "600 K": -111, "1000 K": -320}, "vibrational_entropy_J_per_K_mol_atoms": {"50 K": 3.1, "100 K": 8.7, "200 K": 19.3, "298 K": 27.4, "600 K": 43.6, "1000 K": 56.1}, "isochoric_heat_capacity_J_per_K_mol_atoms": {"50 K": 5.3, "100 K": 11.4, "200 K": 18.9, "298 K": 21.8, "600 K": 24.1, "1000 K": 24.6}, "isochoric_specific_heat_at_298_K_J_per_g_K": 0.421, "mean_on_site_force_constant_N_per_m": {"Ge": 215, "P": 178}, "rms_displacement_along_one_axis_at_298_K_Å": null, "rms_displacement_along_one_axis_at_0_K_Å": null, "rms_displacement_by_axis_at_298_K_Å": null}, "measured": ["Measured on GeP (C2/m): heat capacity 44.36 J/(mol K), or 22.18 J/(K·mol of atoms) (298.15 K, low-temperature calorimetry).", "Measured on GeP (C2/m): heat capacity 44.36 J/(mol K) (298.15 K, low-temperature calorimetry).", "Measured on GeP (C2/m): highest zone-centre phonon 375 cm⁻¹ (single crystal, polarised Raman).", "Measured on GeP (C2/m): standard entropy 63 J/(mol K), or 31.5 J/(K·mol of atoms) (298.15 K).", "Measured on GeP (C2/m): standard entropy 63 J/(mol K) (298.15 K)."], "structure": {"cell": {"a": 3.618, "c": 23.206}, "sites": [["Ge", "3a", 0, 0, 0], ["Ge", "3a", 0, 0, 0.1061], ["P", "3a", 0, 0, 0.2881], ["P", "3a", 0, 0, 0.4847]], "relaxed_in": "r²SCAN+rVV10", "starting_structure": "a calculated one from the Alexandria database"}, "ground_state": {"method": "r²SCAN+rVV10", "program": "dft", "energy_above_hull_meV_per_atom": 8, "magnetic_order": "none"}, "notes_on_the_results": {"notes": ["No mode is imaginary at the wavevectors that were calculated. Between them the interpolation dips to 3i cm⁻¹ in a few modes, which is probably its own error.", "The zone's boundary is listed only where a wave doubles the cell. The softest mode there has 71% of its kinetic energy on Ge and 29% on P, and moves the atoms mostly perpendicular to c.", "The displacements are unsettled and may be far off, and the sums at 50 to 200 K are less sure than the rest, since they rest on the longest waves, which the interpolation makes too soft.", "It's calculated as a metal, without LO–TO splitting, so if the real crystal has a gap, the top of each band of modes may be too low.", "The dispersion's lines are in the reciprocal axes of the conventional cell, and run from Γ up to the wave that doubles the primitive cell. A point with * is interpolated, which is least sure for the lowest branches, and can make a real mode imaginary. On a superlattice under 10 Å across, a low mode with * can be off by half or more, as one was in our test of HfVGe. Here the interpolation may well make the lowest modes too soft.", "The remaining notes are on the crystal's structure and ground state.", "The crystal lies 8 meV per atom above another structure of this formula, a measured one (COD 1562070) in space group C2/m.", "The ground state's bands, in r²SCAN+rVV10, touch or overlap only slightly, and that functional can close a real gap."]}, "run_times": {"this_property": ["r²SCAN+rVV10 single point, 34 runs: from 11 s (4 atoms, 1,944 k-points) to 3.2 min (8 atoms, 2,420 k-points) on 16 vCPUs, summing to 28 min.", "phonopy, phonon spectrum and thermal properties from given force constants (4 atoms): 1 s on 4 vCPUs (AMD EPYC).", "phonopy, phonon density of states from given force constants (4 atoms): 2 s on 4 vCPUs (AMD EPYC).", "phonopy, phonon dispersion from given force constants (4 atoms): 1 s on 4 vCPUs (AMD EPYC).", "Together these used 7.5 vCPU-hours."]}}